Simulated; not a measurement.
{"formula": "CsK3Se2", "space_group": "Pmc2_1", "property": "relaxed structure and formation energy", "method": {"name": "r²SCAN+rVV10", "program": "dft"}, "notes": ["A learned potential took the relaxation's first steps, and DFT finished it. No distortion of lower symmetry was looked for, except any that an order of spins or orbitals brings, so the crystal may be unstable against one.", "The hull is built from a list of measured and predicted phases of these elements, in the same method. Most of those were relaxed by a learned potential and then loosely by DFT, which in a few left the potential's cell as it was.", "A label such as K1 counts that element's sites, in the structure's order.", "The formation energy is relative to bcc Cs, bcc K and trigonal Se.", "Our list of phases has no other structure of this formula, so none was compared.", "The gap in r²SCAN+rVV10 is typically 20 to 30% too narrow, by our tests."], "structure": {"cell": {"a": 5.193, "b": 9.748, "c": 8.422}, "sites": [["Cs", "2a", 0, 0.0636, 0], ["K", "2a", 0, 0.3288, 0.3727], ["K", "2b", 0.5, 0.1762, 0.6741], ["K", "2b", 0.5, 0.4304, 0.0439], ["Se", "2a", 0, 0.3624, 0.7576], ["Se", "2b", 0.5, 0.1511, 0.2835]], "relaxed_in": "r²SCAN+rVV10", "before_relaxation": {"source": "a calculated one from the Alexandria database", "space_group": "Pmc2_1", "cell": {"a": 5.218, "b": 9.977, "c": 8.666}, "sites": [["Cs", "2a", 0, 0.0725, 0], ["K", "2a", 0, 0.3276, 0.3799], ["K", "2b", 0.5, 0.1807, 0.6714], ["K", "2b", 0.5, 0.424, 0.051], ["Se", "2a", 0, 0.3674, 0.7601], ["Se", "2b", 0.5, 0.1455, 0.2869]]}}, "values": {"formation_energy_eV_per_atom": -1.304, "energy_above_hull_meV_per_atom": 12, "cohesive_energy_eV_per_atom": 2.8, "band_gap_eV": 2.58, "gap_is_direct": true, "least_direct_gap_eV": 2.58, "density_g_per_cm3": 3.18, "volume_Å3_per_atom": 35.53, "magnetic_order": "none", "dimensions_of_bonding": 3, "is_polar": true, "nearest_neighbours_Å": {"K–Se": 3.16, "Cs–Se": 3.56}, "neighbours": {"Cs": "5 Se (1 at 3.56, 2 at 3.63 and 2 at 3.80 Å) and 2 K at 3.79 Å", "K1": "4 Se (1 at 3.16, 2 at 3.21 and 1 at 3.26 Å) [KSe₄ tetrahedron, angles 102 to 116°]", "K2": "4 Se (2 at 3.25, 1 at 3.30 and 1 at 3.32 Å) [KSe₄ tetrahedron, angles 102 to 118°]", "K3": "5 Se (1 at 3.39, 2 at 3.61 and 2 at 3.75 Å) [KSe₅ square pyramid]", "Se1": "8 K at 3.16 to 3.75 Å and 1 Cs at 3.56 Å", "Se2": "5 K at 3.21 to 3.39 Å and 4 Cs (2 at 3.63 and 2 at 3.80 Å)"}, "shortest_distances_of_other_pairs_Å": {"K–K": 3.79}, "lowest_mixture_of_other_formulas": [{"formula": "K2Se", "space_group": "Fm-3m", "share_of_atoms": 0.5, "formation_energy_eV_per_atom": -1.292, "structure_is_from": "the Materials Project"}, {"formula": "CsKSe", "space_group": "Pnma", "share_of_atoms": 0.5, "formation_energy_eV_per_atom": -1.339, "structure_is_from": "OQMD"}], "energy_above_that_mixture_meV_per_atom": 12}, "notes_on_the_results": {"notes": ["The relaxed crystal is itself among the listed phases, one from Alexandria.", "No moments survive from a start with parallel spins.", "The band gap is direct, at Γ."], "on_the_method": {"known_error": "On compounds with a large volume per atom in our tests, it missed measured formation enthalpies by 0.06 eV per atom and volumes by 1.7% on average. Its competing phases and elements may have used any of our builds. Put on one zero, their energies agreed within 0.13 meV per atom in nine of ten, but about one magnetic run in fifty ended in another state."}}, "run_times": {"relaxation_and_ground_state": ["The learned potential PET-MAD, first guess at the structure, which DFT may not use (12 atoms): 13 s on 4 vCPUs (AMD EPYC).", "r²SCAN+rVV10 single point (12 atoms, 24 k-points, spin-polarised): 25 s on 4 vCPUs (Intel Xeon).", "r²SCAN+rVV10 relaxation (12 atoms, 24 k-points, 6 steps): 30 s on 4 vCPUs (Intel Xeon).", "r²SCAN+rVV10 relaxation (12 atoms, 90 k-points, 2 steps): 29 s on 16 vCPUs (Intel Xeon).", "r²SCAN+rVV10 single point with band energies (12 atoms, 24 k-points, bands at 54 k-points): 23 s on 16 vCPUs (Intel Xeon).", "r²SCAN+rVV10 single point with band energies (12 atoms, 24 k-points, bands at 4 k-points): 17 s on 4 vCPUs (Intel Xeon).", "Together these used 20 vCPU-minutes."]}}